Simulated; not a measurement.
{"formula": "InGa2Bi2", "space_group": "P4/mbm", "property": "optical response and colour of a metal", "method": {"name": "r²SCAN+rVV10", "program": "dft", "known_error": "In our tests on 21 metals, its reflectance near 633 nm missed the measured one by 4 percentage points in the median, but by 19 to 28 in copper, TiN and AuAl₂, and in an earlier test by 38 in VN."}, "notes": ["The spectrum is that of independent particles, without local fields or spin–orbit coupling. The free electrons' damping isn't calculated, but taken as 0.1 eV. The transitions between bands are smeared by 0.1 eV, and their lifetimes, which would smooth peaks and dips, are left out.", "A reflectance is a flat surface's at normal incidence, and the colour is that of its mirror reflection in daylight. They and ε are means over polarisations. The film is free-standing and has that mean ε, and the sunlight is AM1.5G. The sphere is far smaller than the wavelength, and a value for a range is a mean over photon energy.", "The lowest plasmon is taken as the first energy at which ε₁ rises through zero with an ε₂ under 2, or under 5 if that zero is sharp. The strongest peak of energy loss can lie far higher. Over 8 eV ε₁ often grazes zero, so the plasmon can be many eV wide, and another zero could have counted. Its energy hasn't been tested against measurement."], "values": {"unscreened_plasma_energy_of_free_electrons_eV": 6.05, "least_unscreened_plasma_energy_over_polarisations_eV": 5.05, "polarisation_of_plasmon_and_onset": "along c", "lowest_plasmon_eV": 13.37, "interband_onset_eV": null, "reflectance_percent": {"450 nm": 84, "550 nm": 82, "633 nm": 82, "650 nm": 81}, "permittivity_at_633_nm": {"ε1": -38, "ε2": 38}, "interband_ε2": {"0.5 eV": 190, "0.75 eV": 149, "1 eV": 88, "1.25 eV": 75, "1.5 eV": 54, "2 eV": 35, "3 eV": 9.9, "5 eV": 2.2}, "plasmonic_quality_−ε1/ε2_at_633_nm": 1.0, "colour_CIELAB": {"L*": 93, "a*": 0, "b*": -1, "C*": 1}, "sunlight_absorbed_by_an_opaque_piece_percent": 18, "daylight_through_a_10_nm_film_percent": 9, "width_of_hyperbolic_range_eV": 0.0, "absorption_of_a_small_sphere_in_water_um2_per_um3": {"400 to 700 nm": 4.9, "700 to 1350 nm": 1.6}, "mean_interband_ε2_from_800_to_2500_nm": 106}, "structure": {"cell": {"a": 8.178, "c": 3.819}, "sites": [["In", "2a", 0, 0, 0], ["Ga", "4g", 0.1303, 0.6303, 0], ["Bi", "4h", 0.3398, 0.8398, 0.5]], "relaxed_in": "r²SCAN+rVV10", "starting_structure": "a calculated one from the Alexandria database"}, "ground_state": {"method": "r²SCAN+rVV10", "program": "dft", "energy_above_hull_meV_per_atom": 174, "magnetic_order": "none"}, "notes_on_the_results": {"notes": ["The free electrons' plasma energy is 6.05 eV (5.1 across c and 7.7 along c). The plasmon is given for light polarised along c, where the crystal conducts best. With the transitions between bands, the lowest plasmon lies at 13.37 eV, where that polarisation's ε₁ rises through zero and ε₂, with the free electrons' part, is 0.35.", "For light polarised along c, the ε₂ of the transitions between bands is already over 1 at 0.3 eV, the lowest energy that is looked at, so no onset is given. A clear window, in which it stays under 1 just above the plasmon, is looked for only where the plasmon lies under 5 eV.", "At 633 nm, depending on the polarisation, it reflects 80% across c and 85% along c, a contrast of 5 points.", "The absorption of a small sphere of it in water has no strong, clear peak between 0.5 and 5 eV, but rises to 69 μm² per μm³ by 5 eV. The sphere's plasmon needs ε₁ near −3.5 and a small ε₂."]}, "run_times": {"this_property": ["r²SCAN+rVV10 single point with independent-particle optics (10 atoms, 224 k-points, 112-point k-mesh for the optics, 143 bands, k·p interpolation between the k-points): 52 s on 4 vCPUs (AMD EPYC)."]}}